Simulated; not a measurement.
{"material": "amorphous Mg₂Nb₂O₇ on GaAs", "family": "amorphous insulators on silicon, germanium and other cubic channels", "design": {"channel": "GaAs", "host": "Nb", "guest": "Mg", "share": 0.5, "nitrogen": 0}, "what": "one periodic stack of amorphous Mg₂Nb₂O₇ and GaAs(001), with two interfaces", "formula": "Ga48Mg26Nb26As40O103", "method": "A stack is periodic, with two abrupt interfaces on GaAs(001), and has no native oxide, interlayer, hydrogen or fixed charge. Both of the channel's faces end in Ga. The insulator has just enough extra anions to take the electrons of the faces' cut bonds. The insulator was melted and quenched between the faces by the learned potential PET-MAD, with every mass set to 25 u, under restraints that keep the channel whole, its back bonds free of anions, the anions apart and the film unpolarised. Then r²SCAN relaxed it for up to about eight steps at one k-point, with the channel's inner planes held, and lined up the two sides by the potentials at their atoms. The insulator's edges are medians over 6 cells of the glass alone, which PET-MAD quenched and r²SCAN relaxed. They are from PBE0 with 1/ε∞ of exact exchange, in one snapshot of PET-MAD's zero-point and 300 K vibrations. The channel's edges are HSE06's at r²SCAN's lattice, with the valence edge raised as spin–orbit coupling raises r²SCAN's. The code is our DFT code, but for the channel's lattice and spin–orbit shift and the glass's ε∞, which are VASP's.", "check_against_measurements": {"summary": "This method failed its check, against internal photoemission from one group on 12 channels and photoemission from seven groups on silicon. Between channels, a change in the insulator's conduction edge over the channel's valence edge was 0.68 eV off (root mean square), where 0.5 was allowed and predicting no change gives 0.70. A change of insulator was 0.69 eV off for electrons, against 0.64, and 0.87 for holes, against 0.92. Without silica, both were about twice as far off as predicting no change. Against internal photoemission, the conduction edges of insulators other than silica lay 0.5 eV too low on silicon, on average, and 0.5 eV too high on germanium. Barriers for holes were 0.7 eV too high on average, and Al₂O₃'s and HfO₂'s on silicon 0.9 to 2.3 eV too high. Nine of the alloy channels weren't compared, SiGe among them. The channel's gap, which the barrier for electrons subtracts, is unchecked, as are the density, the permittivity and the bonds.", "properties": {}}, "caveats": ["The potential feels no long-range field, and it sets where the ions near the interface end up, and so the interface's dipole. Melting eight pairs again in r²SCAN moved their mean barriers by up to 0.7 eV, and the standard errors leave that out.", "A stack has a gap if r²SCAN gives it over 0.3 eV at its one k-point. The others are averaged in, and the mean is unsound if they are the majority.", "By our own rule, a cell is partly crystallised if its cations' strongest Bragg peak is over half a perfect crystal's. Glassy ones have 0.15 to 0.4 of it, and some lie between.", "The hybrid's gaps of these glasses can miss those of real films by about 2 eV either way. Silica's is 9.9 eV against a measured 8.9 (Afanas'ev and Stesmans, 2000)."], "this_stack": {"electron_barrier_ev": 1.046, "hole_barrier_ev": 3.405, "r2scan_gap_at_one_k_point_ev": 1.242}, "mean_of_all_stacks": {"electron_barrier_ev": 1.038, "hole_barrier_ev": 3.412, "percent_with_a_gap": 100.0}, "partly_crystallised": false, "strongest_bragg_peak_of_the_cations": 0.175, "mean_atom_of_the_channel_faces": {"bonds_to_insulator_anions": 1.938, "bonds_to_insulator_cations": 0.062, "bonds_along_the_face": 0.0, "share_with_under_four_bonds": 0.062}, "largest_force_left_ev_angstrom": 0.378, "quench_ps": 14.1, "structure_from_learned_potential": {"lattice_angstrom": [[11.336, 0.0, 0.0], [0.0, 11.336, 0.0], [0.0, 0.0, 35.896]], "sites_fractional": [["Ga", 0.0108, 0.03, 0.3914], ["Ga", 0.2239, 0.213, 0.4014], ["Ga", 0.0277, 0.4979, 0.3979], ["Ga", 0.222, 0.7085, 0.3919], ["Ga", 0.5193, 0.0129, 0.3967], ["Ga", 0.7256, 0.235, 0.4029], ["Ga", 0.4996, 0.5254, 0.3898], ["Ga", 0.7151, 0.7335, 0.405], ["As", 0.1376, 0.3685, 0.3567], ["As", 0.3722, 0.1205, 0.3592], ["As", 0.1237, 0.8753, 0.3582], ["As", 0.3684, 0.6288, 0.3489], ["As", 0.6221, 0.3742, 0.3596], ["As", 0.8669, 0.1402, 0.3561], ["As", 0.6302, 0.8731, 0.3581], ["As", 0.8707, 0.6199, 0.3643], ["Ga", 0.0013, 0.256, 0.3167], ["Ga", 0.2513, 0.9964, 0.3172], ["Ga", 0.9933, 0.7476, 0.3195], ["Ga", 0.2485, 0.4943, 0.314], ["Ga", 0.4968, 0.2502, 0.3183], ["Ga", 0.7524, 0.0013, 0.3173], ["Ga", 0.5032, 0.7569, 0.3155], ["Ga", 0.752, 0.499, 0.3194], ["As", 0.125, 0.125, 0.2763], ["As", 0.375, 0.375, 0.2763], ["As", 0.125, 0.625, 0.2763], ["As", 0.375, 0.875, 0.2763], ["As", 0.625, 0.125, 0.2763], ["As", 0.875, 0.375, 0.2763], ["As", 0.625, 0.625, 0.2763], ["As", 0.875, 0.875, 0.2763], ["Ga", 0.0, 0.0, 0.2369], ["Ga", 0.25, 0.25, 0.2369], ["Ga", 0.0, 0.5, 0.2369], ["Ga", 0.25, 0.75, 0.2369], ["Ga", 0.5, 0.0, 0.2369], ["Ga", 0.75, 0.25, 0.2369], ["Ga", 0.5, 0.5, 0.2369], ["Ga", 0.75, 0.75, 0.2369], ["As", 0.125, 0.375, 0.1974], ["As", 0.375, 0.125, 0.1974], ["As", 0.125, 0.875, 0.1974], ["As", 0.375, 0.625, 0.1974], ["As", 0.625, 0.375, 0.1974], ["As", 0.875, 0.125, 0.1974], ["As", 0.625, 0.875, 0.1974], ["As", 0.875, 0.625, 0.1974], ["Ga", 0.0, 0.25, 0.1579], ["Ga", 0.25, 0.0, 0.1579], ["Ga", 0.0, 0.75, 0.1579], ["Ga", 0.25, 0.5, 0.1579], ["Ga", 0.5, 0.25, 0.1579], ["Ga", 0.75, 0.0, 0.1579], ["Ga", 0.5, 0.75, 0.1579], ["Ga", 0.75, 0.5, 0.1579], ["As", 0.125, 0.125, 0.1184], ["As", 0.375, 0.375, 0.1184], ["As", 0.125, 0.625, 0.1184], ["As", 0.375, 0.875, 0.1184], ["As", 0.625, 0.125, 0.1184], ["As", 0.875, 0.375, 0.1184], ["As", 0.625, 0.625, 0.1184], ["As", 0.875, 0.875, 0.1184], ["Ga", 0.9969, 0.0049, 0.0776], ["Ga", 0.244, 0.2523, 0.0774], ["Ga", 0.0105, 0.4948, 0.0802], ["Ga", 0.2477, 0.7511, 0.0756], ["Ga", 0.4979, 0.0009, 0.0795], ["Ga", 0.7498, 0.2541, 0.0806], ["Ga", 0.495, 0.5098, 0.0795], ["Ga", 0.7463, 0.7544, 0.0786], ["As", 0.1242, 0.3786, 0.0358], ["As", 0.3706, 0.1222, 0.0397], ["As", 0.1239, 0.8863, 0.0331], ["As", 0.3821, 0.6318, 0.0354], ["As", 0.6248, 0.3848, 0.0443], ["As", 0.8799, 0.1437, 0.0405], ["As", 0.6276, 0.8909, 0.0379], ["As", 0.8767, 0.615, 0.0434], ["Ga", 0.9771, 0.2755, 0.9927], ["Ga", 0.2753, 0.9984, 0.9918], ["Ga", 0.9668, 0.7658, 0.0069], ["Ga", 0.2856, 0.4717, 0.9996], ["Ga", 0.5026, 0.2562, 0.0075], ["Ga", 0.7184, 0.064, 0.0044], ["Ga", 0.4922, 0.7828, 0.9972], ["Ga", 0.7705, 0.4739, 0.0034], ["O", 0.2406, 0.3217, 0.8137], ["Mg", 0.5653, 0.1696, 0.8801], ["Nb", 0.8514, 0.6455, 0.7846], ["O", 0.6269, 0.1125, 0.4202], ["O", 0.724, 0.5643, 0.768], ["O", 0.9262, 0.3671, 0.5062], ["Nb", 0.8225, 0.0193, 0.9127], ["Mg", 0.3734, 0.9273, 0.9244], ["O", 0.2448, 0.0529, 0.5407], ["O", 0.4701, 0.3978, 0.7787], ["O", 0.2193, 0.4661, 0.4895], ["O", 0.994, 0.0398, 0.912], ["O", 0.834, 0.3482, 0.9777], ["Nb", 0.3528, 0.7229, 0.7524], ["O", 0.3785, 0.8772, 0.9767], ["Mg", 0.0163, 0.7802, 0.7075], ["Nb", 0.3324, 0.3242, 0.6191], ["Nb", 0.5206, 0.254, 0.7971], ["Nb", 0.0611, 0.9748, 0.8677], ["O", 0.2509, 0.2074, 0.6706], ["O", 0.3907, 0.1582, 0.7759], ["O", 0.6074, 0.1716, 0.7618], ["O", 0.1665, 0.3665, 0.7329], ["O", 0.0733, 0.4259, 0.5684], ["Nb", 0.0028, 0.2692, 0.4727], ["Mg", 0.1754, 0.1835, 0.9217], ["O", 0.1179, 0.7527, 0.664], ["Nb", 0.1984, 0.9335, 0.7781], ["Nb", 0.4774, 0.5709, 0.6166], ["O", 0.9577, 0.6842, 0.7485], ["O", 0.2798, 0.5934, 0.8695], ["O", 0.3568, 0.2843, 0.516], ["O", 0.0743, 0.8935, 0.5641], ["O", 0.4188, 0.1907, 0.6179], ["Nb", 0.3619, 0.8338, 0.4663], ["O", 0.5739, 0.794, 0.8445], ["O", 0.8828, 0.873, 0.6895], ["Mg", 0.1702, 0.0186, 0.5909], ["O", 0.7071, 0.0105, 0.4877], ["O", 0.8547, 0.8909, 0.5991], ["O", 0.9877, 0.6066, 0.5003], ["Nb", 0.3536, 0.3981, 0.4667], ["Nb", 0.6015, 0.1875, 0.4763], ["O", 0.4535, 0.4269, 0.6422], ["O", 0.2631, 0.05, 0.9437], ["O", 0.0086, 0.3833, 0.4349], ["O", 0.3818, 0.4709, 0.4216], ["O", 0.2271, 0.7678, 0.4957], ["Nb", 0.9239, 0.8192, 0.5605], ["O", 0.5743, 0.5436, 0.8389], ["O", 0.4674, 0.0892, 0.4956], ["O", 0.9551, 0.8785, 0.5028], ["Nb", 0.2016, 0.4923, 0.9032], ["O", 0.327, 0.724, 0.431], ["O", 0.3794, 0.8086, 0.8807], ["Nb", 0.7387, 0.7189, 0.9415], ["Nb", 0.2683, 0.7856, 0.6531], ["O", 0.3083, 0.9707, 0.8299], ["O", 0.3354, 0.6764, 0.6203], ["Mg", 0.7535, 0.3937, 0.4985], ["Nb", 0.7852, 0.9777, 0.7153], ["O", 0.2535, 0.53, 0.9516], ["Nb", 0.4928, 0.0394, 0.7468], ["O", 0.2873, 0.2388, 0.4485], ["O", 0.4598, 0.066, 0.6994], ["Mg", 0.8939, 0.9888, 0.6415], ["Mg", 0.6185, 0.831, 0.7874], ["O", 0.9084, 0.9459, 0.4219], ["O", 0.0316, 0.0771, 0.6224], ["O", 0.3432, 0.7651, 0.7], ["O", 0.7558, 0.7933, 0.4533], ["O", 0.2762, 0.9423, 0.6342], ["O", 0.6268, 0.287, 0.5178], ["O", 0.044, 0.5066, 0.8985], ["O", 0.4645, 0.4856, 0.4944], ["O", 0.0682, 0.2503, 0.9548], ["Mg", 0.2849, 0.4097, 0.7683], ["O", 0.8861, 0.952, 0.8572], ["Mg", 0.5645, 0.546, 0.7846], ["O", 0.9269, 0.1156, 0.4778], ["O", 0.4009, 0.3618, 0.9836], ["O", 0.3637, 0.9264, 0.7562], ["O", 0.5065, 0.2893, 0.4537], ["O", 0.5779, 0.6506, 0.6423], ["Mg", 0.3622, 0.082, 0.6555], ["O", 0.7903, 0.0823, 0.678], ["O", 0.1872, 0.2404, 0.5919], ["O", 0.224, 0.4328, 0.6523], ["Mg", 0.8883, 0.5346, 0.8787], ["O", 0.965, 0.6658, 0.5746], ["O", 0.1256, 0.8809, 0.7372], ["O", 0.7624, 0.4256, 0.8948], ["O", 0.5536, 0.542, 0.5703], ["O", 0.5835, 0.7598, 0.9546], ["O", 0.267, 0.3391, 0.9042], ["O", 0.506, 0.7071, 0.77], ["O", 0.8665, 0.0196, 0.757], ["O", 0.7817, 0.6683, 0.893], ["Mg", 0.8975, 0.9352, 0.8015], ["O", 0.9112, 0.579, 0.8268], ["O", 0.5573, 0.3053, 0.9127], ["Nb", 0.1524, 0.3296, 0.684], ["Mg", 0.6463, 0.8501, 0.4961], ["Nb", 0.8602, 0.9685, 0.47], ["Mg", 0.7479, 0.8034, 0.8591], ["Mg", 0.4917, 0.3946, 0.5403], ["O", 0.4943, 0.0145, 0.8911], ["O", 0.117, 0.6175, 0.42], ["Nb", 0.267, 0.1689, 0.8228], ["O", 0.8102, 0.4873, 0.558], ["O", 0.0649, 0.9185, 0.8145], ["O", 0.4975, 0.7673, 0.4914], ["O", 0.8705, 0.7842, 0.9673], ["O", 0.2565, 0.767, 0.7957], ["Nb", 0.3046, 0.1283, 0.4985], ["O", 0.1766, 0.0986, 0.7828], ["Mg", 0.1463, 0.9089, 0.5134], ["O", 0.1307, 0.8446, 0.8847], ["O", 0.6225, 0.178, 0.9812], ["O", 0.3508, 0.4111, 0.5757], ["O", 0.7338, 0.5754, 0.9653], ["Mg", 0.1496, 0.6221, 0.4758], ["Nb", 0.0229, 0.2396, 0.6096], ["O", 0.7532, 0.273, 0.4533], ["O", 0.2575, 0.9811, 0.4724], ["Mg", 0.4697, 0.6552, 0.8716], ["O", 0.5056, 0.5236, 0.907], ["O", 0.1607, 0.1206, 0.8646], ["O", 0.7693, 0.7668, 0.5328], ["O", 0.0034, 0.307, 0.6595], ["O", 0.131, 0.2348, 0.5022], ["O", 0.618, 0.2973, 0.8393], ["Mg", 0.8353, 0.6784, 0.4857], ["O", 0.5456, 0.9827, 0.8054], ["O", 0.7313, 0.8829, 0.9082], ["Mg", 0.7166, 0.2762, 0.9405], ["O", 0.786, 0.7979, 0.803], ["Mg", 0.2374, 0.7538, 0.8525], ["O", 0.7089, 0.5621, 0.4938], ["Mg", 0.5589, 0.6077, 0.4714], ["Nb", 0.9619, 0.5164, 0.5454], ["Nb", 0.6124, 0.4333, 0.8768], ["O", 0.0885, 0.1421, 0.4194], ["Mg", 0.6931, 0.6084, 0.5476], ["O", 0.9005, 0.2436, 0.5812], ["Mg", 0.2102, 0.3557, 0.541], ["O", 0.4277, 0.1871, 0.8425], ["Nb", 0.4623, 0.9286, 0.8484], ["O", 0.6304, 0.9295, 0.7377], ["O", 0.8098, 0.0304, 0.9633], ["Mg", 0.4189, 0.3891, 0.9311], ["O", 0.7345, 0.1496, 0.8998], ["O", 0.5957, 0.6251, 0.4182], ["O", 0.4557, 0.9291, 0.4348], ["O", 0.3105, 0.5722, 0.7531]]}, "structure_after_r2scan": {"lattice_angstrom": [[11.336, 0.0, 0.0], [0.0, 11.336, 0.0], [0.0, 0.0, 35.896]], "sites_fractional": [["Ga", 0.0073, 0.0251, 0.3895], ["Ga", 0.2201, 0.221, 0.3949], ["Ga", 0.0306, 0.4998, 0.3957], ["Ga", 0.2253, 0.7107, 0.39], ["Ga", 0.5135, 0.0109, 0.395], ["Ga", 0.7216, 0.2322, 0.4009], ["Ga", 0.4954, 0.5209, 0.3884], ["Ga", 0.7102, 0.7269, 0.4024], ["As", 0.1337, 0.3716, 0.353], ["As", 0.3712, 0.1213, 0.3575], ["As", 0.1229, 0.8736, 0.3571], ["As", 0.368, 0.627, 0.3475], ["As", 0.6196, 0.3724, 0.3584], ["As", 0.8639, 0.1374, 0.3553], ["As", 0.6259, 0.8707, 0.3574], ["As", 0.8698, 0.6183, 0.3634], ["Ga", 0.9979, 0.2529, 0.3157], ["Ga", 0.2498, 0.996, 0.3166], ["Ga", 0.9919, 0.7457, 0.319], ["Ga", 0.2485, 0.495, 0.3124], ["Ga", 0.4966, 0.2495, 0.3173], ["Ga", 0.7496, 0.9988, 0.317], ["Ga", 0.5023, 0.7558, 0.3148], ["Ga", 0.7509, 0.4975, 0.3189], ["As", 0.125, 0.125, 0.2763], ["As", 0.375, 0.375, 0.2763], ["As", 0.125, 0.625, 0.2763], ["As", 0.375, 0.875, 0.2763], ["As", 0.625, 0.125, 0.2763], ["As", 0.875, 0.375, 0.2763], ["As", 0.625, 0.625, 0.2763], ["As", 0.875, 0.875, 0.2763], ["Ga", 0.0, 0.0, 0.2369], ["Ga", 0.25, 0.25, 0.2369], ["Ga", 0.0, 0.5, 0.2369], ["Ga", 0.25, 0.75, 0.2369], ["Ga", 0.5, 0.0, 0.2369], ["Ga", 0.75, 0.25, 0.2369], ["Ga", 0.5, 0.5, 0.2369], ["Ga", 0.75, 0.75, 0.2369], ["As", 0.125, 0.375, 0.1974], ["As", 0.375, 0.125, 0.1974], ["As", 0.125, 0.875, 0.1974], ["As", 0.375, 0.625, 0.1974], ["As", 0.625, 0.375, 0.1974], ["As", 0.875, 0.125, 0.1974], ["As", 0.625, 0.875, 0.1974], ["As", 0.875, 0.625, 0.1974], ["Ga", 0.0, 0.25, 0.1579], ["Ga", 0.25, 0.0, 0.1579], ["Ga", 0.0, 0.75, 0.1579], ["Ga", 0.25, 0.5, 0.1579], ["Ga", 0.5, 0.25, 0.1579], ["Ga", 0.75, 0.0, 0.1579], ["Ga", 0.5, 0.75, 0.1579], ["Ga", 0.75, 0.5, 0.1579], ["As", 0.125, 0.125, 0.1184], ["As", 0.375, 0.375, 0.1184], ["As", 0.125, 0.625, 0.1184], ["As", 0.375, 0.875, 0.1184], ["As", 0.625, 0.125, 0.1184], ["As", 0.875, 0.375, 0.1184], ["As", 0.625, 0.625, 0.1184], ["As", 0.875, 0.875, 0.1184], ["Ga", 0.9997, 0.001, 0.0776], ["Ga", 0.2462, 0.2486, 0.0772], ["Ga", 0.0124, 0.4922, 0.0796], ["Ga", 0.2497, 0.748, 0.0756], ["Ga", 0.4996, 0.9976, 0.0795], ["Ga", 0.7536, 0.25, 0.0809], ["Ga", 0.4981, 0.5056, 0.0796], ["Ga", 0.7493, 0.7504, 0.0789], ["As", 0.1258, 0.3721, 0.0346], ["As", 0.37, 0.1137, 0.039], ["As", 0.125, 0.8799, 0.0323], ["As", 0.3836, 0.6242, 0.0353], ["As", 0.6271, 0.3775, 0.0441], ["As", 0.882, 0.1375, 0.0403], ["As", 0.629, 0.8831, 0.0382], ["As", 0.8749, 0.6078, 0.0426], ["Ga", 0.9818, 0.2629, 0.9918], ["Ga", 0.2792, 0.9839, 0.9908], ["Ga", 0.9691, 0.7566, 0.0063], ["Ga", 0.2911, 0.4625, 0.9993], ["Ga", 0.506, 0.2456, 0.0083], ["Ga", 0.7194, 0.0533, 0.0058], ["Ga", 0.498, 0.7696, 0.9977], ["Ga", 0.7741, 0.46, 0.0027], ["O", 0.2547, 0.2878, 0.8164], ["Mg", 0.5727, 0.1423, 0.8807], ["Nb", 0.8585, 0.6156, 0.7847], ["O", 0.6231, 0.1095, 0.4174], ["O", 0.7301, 0.5361, 0.7681], ["O", 0.9659, 0.3584, 0.4991], ["Nb", 0.8258, 0.996, 0.9145], ["Mg", 0.3821, 0.904, 0.9247], ["O", 0.2612, 0.0327, 0.5541], ["O", 0.4762, 0.3631, 0.7774], ["O", 0.2136, 0.4544, 0.4881], ["O", 0.998, 0.0033, 0.9133], ["O", 0.8382, 0.3349, 0.9767], ["Nb", 0.3575, 0.6897, 0.7534], ["O", 0.3831, 0.8623, 0.9772], ["Mg", 0.0239, 0.7444, 0.7069], ["Nb", 0.3538, 0.3172, 0.6217], ["Nb", 0.5272, 0.2197, 0.7963], ["Nb", 0.0616, 0.9445, 0.8684], ["O", 0.228, 0.1249, 0.6864], ["O", 0.3983, 0.1243, 0.7749], ["O", 0.6159, 0.1363, 0.762], ["O", 0.1684, 0.3194, 0.7405], ["O", 0.0959, 0.4521, 0.563], ["Nb", 0.0634, 0.2622, 0.4652], ["Mg", 0.1807, 0.1633, 0.9216], ["O", 0.128, 0.7121, 0.6637], ["Nb", 0.2031, 0.9024, 0.7779], ["Nb", 0.4973, 0.5576, 0.611], ["O", 0.9634, 0.651, 0.748], ["O", 0.2866, 0.5661, 0.8682], ["O", 0.36, 0.2789, 0.5156], ["O", 0.0798, 0.845, 0.5621], ["O", 0.4121, 0.1707, 0.6253], ["Nb", 0.3671, 0.8336, 0.4657], ["O", 0.5793, 0.7653, 0.8445], ["O", 0.8915, 0.8391, 0.6878], ["Mg", 0.1709, 0.9511, 0.5942], ["O", 0.7129, 0.0144, 0.4842], ["O", 0.8529, 0.8741, 0.5961], ["O", 0.9905, 0.6117, 0.4967], ["Nb", 0.3523, 0.3912, 0.4655], ["Nb", 0.5892, 0.1751, 0.4736], ["O", 0.4831, 0.4176, 0.6397], ["O", 0.2708, 0.0303, 0.9418], ["O", 0.0174, 0.3777, 0.4301], ["O", 0.3791, 0.4631, 0.4201], ["O", 0.2311, 0.7584, 0.4909], ["Nb", 0.9146, 0.798, 0.557], ["O", 0.5739, 0.5146, 0.8378], ["O", 0.4723, 0.078, 0.5024], ["O", 0.9569, 0.8943, 0.5037], ["Nb", 0.207, 0.4701, 0.9031], ["O", 0.3375, 0.7388, 0.426], ["O", 0.3837, 0.7838, 0.8801], ["Nb", 0.7424, 0.7015, 0.9411], ["Nb", 0.2793, 0.7444, 0.654], ["O", 0.3146, 0.9411, 0.8288], ["O", 0.3442, 0.6441, 0.6183], ["Mg", 0.7689, 0.3744, 0.4954], ["Nb", 0.7927, 0.9423, 0.7141], ["O", 0.2578, 0.5153, 0.9505], ["Nb", 0.5002, 0.004, 0.7466], ["O", 0.2379, 0.2635, 0.4449], ["O", 0.4723, 0.034, 0.699], ["Mg", 0.8999, 0.9554, 0.6407], ["Mg", 0.6241, 0.7958, 0.7872], ["O", 0.9114, 0.9466, 0.4233], ["O", 0.0447, 0.038, 0.6215], ["O", 0.3559, 0.7231, 0.7003], ["O", 0.7496, 0.7825, 0.449], ["O", 0.2843, 0.901, 0.636], ["O", 0.6252, 0.278, 0.5125], ["O", 0.0496, 0.4839, 0.8981], ["O", 0.4664, 0.4796, 0.4915], ["O", 0.063, 0.2235, 0.9526], ["Mg", 0.2918, 0.379, 0.7716], ["O", 0.8891, 0.929, 0.856], ["Mg", 0.5704, 0.5112, 0.7837], ["O", 0.9462, 0.1349, 0.4727], ["O", 0.4047, 0.3511, 0.9837], ["O", 0.3701, 0.8913, 0.7551], ["O", 0.4726, 0.2603, 0.4512], ["O", 0.5932, 0.6504, 0.634], ["Mg", 0.356, 0.0482, 0.6592], ["O", 0.7963, 0.0477, 0.6771], ["O", 0.1952, 0.2566, 0.5972], ["O", 0.2628, 0.3672, 0.6651], ["Mg", 0.8931, 0.514, 0.8793], ["O", 0.916, 0.6398, 0.5686], ["O", 0.1346, 0.8444, 0.7368], ["O", 0.7668, 0.4023, 0.8928], ["O", 0.5725, 0.531, 0.5648], ["O", 0.5872, 0.7433, 0.9545], ["O", 0.272, 0.3166, 0.9047], ["O", 0.5107, 0.6726, 0.7702], ["O", 0.8763, 0.9869, 0.7548], ["O", 0.7876, 0.6492, 0.8926], ["Mg", 0.9026, 0.9084, 0.8008], ["O", 0.9194, 0.55, 0.8266], ["O", 0.5613, 0.2807, 0.9119], ["Nb", 0.1631, 0.2687, 0.693], ["Mg", 0.6538, 0.8488, 0.4913], ["Nb", 0.8723, 0.9919, 0.4705], ["Mg", 0.7536, 0.7819, 0.8588], ["Mg", 0.501, 0.3862, 0.5366], ["O", 0.5043, 0.9856, 0.8912], ["O", 0.1232, 0.6169, 0.4176], ["Nb", 0.2739, 0.133, 0.8233], ["O", 0.8196, 0.4422, 0.5481], ["O", 0.07, 0.8902, 0.8137], ["O", 0.5027, 0.7642, 0.4881], ["O", 0.8748, 0.7693, 0.9653], ["O", 0.262, 0.7377, 0.7963], ["Nb", 0.3068, 0.1099, 0.512], ["O", 0.1856, 0.0682, 0.782], ["Mg", 0.1383, 0.8845, 0.512], ["O", 0.1297, 0.8115, 0.8836], ["O", 0.6247, 0.1655, 0.9815], ["O", 0.3714, 0.4008, 0.5766], ["O", 0.7379, 0.5568, 0.9634], ["Mg", 0.1504, 0.6137, 0.4733], ["Nb", 0.0438, 0.2052, 0.6145], ["O", 0.735, 0.2699, 0.4506], ["O", 0.2571, 0.9812, 0.4806], ["Mg", 0.474, 0.6288, 0.8713], ["O", 0.5117, 0.4992, 0.9064], ["O", 0.163, 0.0893, 0.8638], ["O", 0.7685, 0.7629, 0.5261], ["O", 0.0208, 0.2707, 0.6641], ["O", 0.1528, 0.2071, 0.5087], ["O", 0.6209, 0.2691, 0.8386], ["Mg", 0.8351, 0.671, 0.4797], ["O", 0.5515, 0.9473, 0.8043], ["O", 0.7322, 0.8639, 0.9073], ["Mg", 0.7218, 0.2555, 0.9411], ["O", 0.7932, 0.7689, 0.8023], ["Mg", 0.2416, 0.7256, 0.8524], ["O", 0.7211, 0.5469, 0.4899], ["Mg", 0.5695, 0.6004, 0.4704], ["Nb", 0.9701, 0.4898, 0.5353], ["Nb", 0.6159, 0.4066, 0.8759], ["O", 0.0926, 0.1372, 0.4152], ["Mg", 0.7243, 0.589, 0.5456], ["O", 0.9319, 0.2354, 0.5839], ["Mg", 0.2217, 0.3529, 0.5436], ["O", 0.4378, 0.1466, 0.8415], ["Nb", 0.4691, 0.9008, 0.8484], ["O", 0.6383, 0.8941, 0.7372], ["O", 0.8078, 0.0122, 0.9643], ["Mg", 0.425, 0.3675, 0.9313], ["O", 0.7428, 0.1277, 0.8996], ["O", 0.5935, 0.6174, 0.416], ["O", 0.4488, 0.9459, 0.4364], ["O", 0.3123, 0.5397, 0.7545]]}, "definitions": "The barrier for holes is the channel's valence edge less the insulator's, and that for electrons is the insulator's conduction edge less the channel's. By our own rule, the glass's valence edge passes over one filled level for every 20 anions, which in oxides usually puts it 0.2 to 0.7 eV under the highest, and with nitrogen can put it further. Its conduction edge passes over up to as many empty levels that are spread over fewer than ten atoms.", "run_times": ["r²SCAN and HSE06 on the channel's crystal in our DFT code (8 atoms): 46 s on 16 vCPUs (Intel Xeon).", "melt, quench and vibrations of the glass with PET-MAD, 6 runs (110 atoms): 2,274 to 3,875 s each on 4 vCPUs (AMD EPYC).", "r²SCAN relaxation of the glass in our DFT code, 6 runs (110 atoms): 249 to 923 s each on 16 vCPUs (AMD EPYC, Intel Xeon).", "levels of the glass in our DFT code, once with HSE06 and twice with dielectric-dependent PBE0, 6 runs (110 atoms): 264 to 522 s each on 16 vCPUs (AMD EPYC, Intel Xeon).", "melt and quench of the insulator on the channel with PET-MAD, 10 runs (243 atoms): 512 to 2,111 s each on 16 vCPUs (AMD EPYC, Intel Xeon).", "r²SCAN relaxation of the stack in our DFT code, 10 runs (243 atoms): 251 to 1,042 s each on 16 vCPUs (AMD EPYC, Intel Xeon)."]}